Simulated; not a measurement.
{"series": "On ZnF₂(110), one Zn atom takes 2 of an anionic ligand in exchange for the surface's halide", "what_changes": "the ligand", "about": "These values are gathered from the members' own records, and the series may have further members that aren't given here. A pair of members is compared in the methods that have both. The methods disagree on it if two put it in opposite orders, each by more than any stated margin, and it's otherwise too close to tell if one is within that margin. Signs are counted likewise. A percentage is null where the mean size is within the margin. Agreement between methods doesn't show that they're right.", "quantities": [{"quantity": "the energy to take up the last ligand from its acid, in eV", "methods_and_checks": ["A model of a step in thermal atomic layer etching. Materials and reagents are varied systematically, so this pair needn't be a known or workable etch. Each value is the energy of its equation's right side less the left, so a large positive one is a very unfavourable step. What isn't in square brackets is a gas. Each gas is the one written molecule, though some would condense or form dimers, as those of Al and Ga do strongly. Plane-wave PAW DFT, with no zero-point terms. Learned potentials proposed the structures, r²SCAN+rVV10 converged them, and any other method is a single point on those. RPBE has no dispersion term, so can put a state that dispersion binds, as it does a large adsorbed molecule, far too high. This sort missed our check against the temperatures at which chlorosilanes and TiCl₄ begin to etch fluoride powders, which tests only an order. Over 17 cases, the energy of an atom's whole removal from one flat face in r²SCAN+rVV10 put 28 of 38 like pairs (74%) in the measured order, where the mark was 75% and chance gives 50%. Those cases rest on seven slabs, and no other ligand or sort of surface was tested. With two or more ligands on the atom, one search alone can miss a far lower form. "], "members": [{"member": "Br", "note": "[Zn with 1 Br] + HBr → [Zn with 2 Br] + HF.", "r²SCAN+rVV10": -0.36, "HSE06-D3(BJ)": -0.49, "rev-vdW-DF2": -0.3, "RPBE": 0.04, "ωB97M-V": -0.33}, {"member": "CF₃COO", "note": "[Zn with 1 CF₃COO] + CF₃COOH → [Zn with 2 CF₃COO] + HF. By a learned potential, the surface with 2 CF₃COO on its Zn atom and 2 F fewer is metastable by about 0.5 eV.", "r²SCAN+rVV10": -0.1, "HSE06-D3(BJ)": 0.1, "rev-vdW-DF2": 0.09, "RPBE": 0.96, "ωB97M-V": -0.08}, {"member": "CH₃", "note": "[Zn with 1 CH₃] + CH₄ → [Zn with 2 CH₃] + HF. With 2 CH₃, the Zn atom has moved 2.0 Å from its site, and is already partly removed. With 2 CH₃, a ligand is mainly bonded to a neighbouring Zn atom. By a learned potential, the surface with 2 CH₃ on its Zn atom and 2 F fewer is metastable by about 1.4 eV.", "r²SCAN+rVV10": 1.78, "HSE06-D3(BJ)": 1.65, "rev-vdW-DF2": 1.57, "RPBE": 1.66, "ωB97M-V": 1.77}, {"member": "CH₃COO", "note": "[Zn with 1 CH₃COO] + CH₃COOH → [Zn with 2 CH₃COO] + HF.", "r²SCAN+rVV10": -0.32, "HSE06-D3(BJ)": -0.2, "rev-vdW-DF2": -0.18, "RPBE": 0.62, "ωB97M-V": -0.32}, {"member": "Cl", "note": "[Zn with 1 Cl] + HCl → [Zn with 2 Cl] + HF.", "r²SCAN+rVV10": -0.3, "HSE06-D3(BJ)": -0.38, "rev-vdW-DF2": -0.26, "RPBE": 0.03, "ωB97M-V": -0.27}, {"member": "C₂H₅", "note": "[Zn with 1 C₂H₅] + C₂H₆ → [Zn with 2 C₂H₅] + HF. With 2 C₂H₅, the Zn atom has moved 2.2 Å from its site, and is already partly removed. With 2 C₂H₅, a ligand is mainly bonded to a neighbouring Zn atom. By a learned potential, the surface with 2 C₂H₅ on its Zn atom and 2 F fewer is metastable by about 1.2 eV.", "r²SCAN+rVV10": 1.92, "HSE06-D3(BJ)": 1.63, "rev-vdW-DF2": 1.44, "RPBE": 1.21, "ωB97M-V": 1.86}, {"member": "H", "note": "[Zn with 1 H] + H₂ → [Zn with 2 H] + HF. With 1 H, 1 H lies under the surface, and no way there was calculated. So that state's energy isn't that of binding on top. With 2 H, 1 H lies under the surface, and no way there was calculated. So that state's energy isn't that of binding on top. By a learned potential, the surface with 2 H on its Zn atom and 2 F fewer is metastable by about 2.4 eV.", "r²SCAN+rVV10": 1.51, "HSE06-D3(BJ)": 1.24, "rev-vdW-DF2": 1.24, "RPBE": 0.94, "ωB97M-V": 1.41}, {"member": "HCOO", "note": "[Zn with 1 HCOO] + HCOOH → [Zn with 2 HCOO] + HF. By a learned potential, the surface with 2 HCOO on its Zn atom and 2 F fewer is metastable by about 0.2 eV.", "r²SCAN+rVV10": -0.17, "HSE06-D3(BJ)": -0.06, "rev-vdW-DF2": -0.04, "RPBE": 0.55, "ωB97M-V": -0.16}, {"member": "I", "note": "[Zn with 1 I] + HI → [Zn with 2 I] + HF. By a learned potential, the surface with 2 I on its Zn atom and 2 F fewer is metastable by about 0.2 eV.", "r²SCAN+rVV10": -0.19, "HSE06-D3(BJ)": -0.33, "rev-vdW-DF2": -0.16, "RPBE": 0.31, "ωB97M-V": -0.2}, {"member": "Me₂amd", "note": "[Zn with 1 Me₂amd] + H(Me₂amd) → [Zn with 2 Me₂amd] + HF. Me₂amd is N,N'-dimethylacetamidinate. By a learned potential, the surface with 2 Me₂amd on its Zn atom and 2 F fewer is metastable by about 0.8 eV.", "r²SCAN+rVV10": 0.45, "HSE06-D3(BJ)": 0.52, "rev-vdW-DF2": 0.43, "RPBE": 1.65, "ωB97M-V": 0.41}, {"member": "NMe₂", "note": "[Zn with 1 NMe₂] + HNMe₂ → [Zn with 2 NMe₂] + HF. With 2 NMe₂, the Zn atom has moved 3.0 Å from its site, and is already partly removed. NMe₂ is dimethylamide. By a learned potential, the surface with 2 NMe₂ on its Zn atom and 2 F fewer is metastable by about 1.8 eV.", "r²SCAN+rVV10": 1.03, "HSE06-D3(BJ)": 0.73, "rev-vdW-DF2": 0.65, "RPBE": 0.51, "ωB97M-V": 1.01}, {"member": "OCH₃", "note": "[Zn with 1 OCH₃] + CH₃OH → [Zn with 2 OCH₃] + HF.", "r²SCAN+rVV10": 0.15, "HSE06-D3(BJ)": 0.18, "rev-vdW-DF2": 0.09, "RPBE": 0.48, "ωB97M-V": 0.13}, {"member": "OH", "note": "[Zn with 1 OH] + H₂O → [Zn with 2 OH] + HF.", "r²SCAN+rVV10": 0.14, "HSE06-D3(BJ)": 0.1, "rev-vdW-DF2": 0.1, "RPBE": 0.22, "ωB97M-V": 0.15}, {"member": "OiPr", "note": "[Zn with 1 OiPr] + iPrOH → [Zn with 2 OiPr] + HF. OiPr is isopropoxide. By a learned potential, the surface with 2 OiPr on its Zn atom and 2 F fewer is metastable by about 0.4 eV.", "r²SCAN+rVV10": 0.55, "HSE06-D3(BJ)": 0.59, "rev-vdW-DF2": 0.45, "RPBE": 1.28, "ωB97M-V": 0.48}, {"member": "acac", "note": "[Zn with 1 acac] + Hacac → [Zn with 2 acac] + HF. With 2 acac, 1 of the surface's own F has gone to a new site, and that state's energy includes this, on which the methods can differ much. acac is acetylacetonate.", "r²SCAN+rVV10": -0.13, "HSE06-D3(BJ)": 0.02, "rev-vdW-DF2": 0.01, "RPBE": 1.46, "ωB97M-V": -0.19}, {"member": "acnac", "note": "No reliable value was found."}, {"member": "dmae", "note": "[Zn with 1 dmae] + Hdmae → [Zn with 2 dmae] + HF. dmae is 2-dimethylaminoethoxide. By a learned potential, the surface with 2 dmae on its Zn atom and 2 F fewer is metastable by about 0.2 eV.", "r²SCAN+rVV10": -0.65, "HSE06-D3(BJ)": -0.51, "rev-vdW-DF2": -0.51, "RPBE": 0.87, "ωB97M-V": -0.67}, {"member": "hfac", "note": "[Zn with 1 hfac] + Hhfac → [Zn with 2 hfac] + HF. hfac is hexafluoroacetylacetonate. By a learned potential, the surface with 2 hfac on its Zn atom and 2 F fewer is metastable by about 1.2 eV. Its own record lists a doubt.", "r²SCAN+rVV10": 0.23, "HSE06-D3(BJ)": 0.51, "rev-vdW-DF2": 0.42, "RPBE": 1.71, "ωB97M-V": 0.19}, {"member": "tfac", "note": "[Zn with 1 tfac] + Htfac → [Zn with 2 tfac] + HF. With 2 tfac, 1 of the surface's own F has gone to a new site, and that state's energy includes this, on which the methods can differ much. With 2 tfac, a ligand is mainly bonded to a neighbouring Zn atom. tfac is trifluoroacetylacetonate. By a learned potential, the surface with 2 tfac on its Zn atom and 2 F fewer is metastable by about 0.9 eV.", "r²SCAN+rVV10": -0.08, "HSE06-D3(BJ)": 0.23, "rev-vdW-DF2": 0.17, "RPBE": 1.87, "ωB97M-V": -0.05}], "agreement": {"margin": 0.03, "all methods but RPBE": {"on_each_member's_sign": {"agree": 15, "disagree": 2, "too_close_to_tell": 1}, "on_each_pair's_order": {"agree": 135, "disagree": 5, "too_close_to_tell": 13}}, "all methods": {"on_each_member's_sign": {"agree": 9, "disagree": 8, "too_close_to_tell": 1}, "on_each_pair's_order": {"agree": 92, "disagree": 51, "too_close_to_tell": 10}}, "HSE06-D3(BJ) against r²SCAN+rVV10": {"on_each_member's_sign": {"agree": 15, "disagree": 2, "too_close_to_tell": 1}, "on_each_pair's_order": {"agree": 141, "disagree": 3, "too_close_to_tell": 9}, "mean_difference": 0.00389, "mean_absolute_difference_as_percent_of_the_mean_size": 28.1, "mean_absolute_difference_in_changes_between_members_as_percent_of_their_mean_size": 26.3}, "rev-vdW-DF2 against r²SCAN+rVV10": {"on_each_member's_sign": {"agree": 15, "disagree": 2, "too_close_to_tell": 1}, "on_each_pair's_order": {"agree": 139, "disagree": 3, "too_close_to_tell": 11}, "mean_difference": -0.0139, "mean_absolute_difference_as_percent_of_the_mean_size": 28.5, "mean_absolute_difference_in_changes_between_members_as_percent_of_their_mean_size": 27.7}, "ωB97M-V against r²SCAN+rVV10": {"on_each_member's_sign": {"agree": 18, "disagree": 0}, "on_each_pair's_order": {"agree": 145, "disagree": 0, "too_close_to_tell": 8}, "mean_difference": -0.0178, "mean_absolute_difference_as_percent_of_the_mean_size": 5.8, "mean_absolute_difference_in_changes_between_members_as_percent_of_their_mean_size": 5.2}, "RPBE against r²SCAN+rVV10": {"on_each_member's_sign": {"agree": 9, "disagree": 8, "too_close_to_tell": 1}, "on_each_pair's_order": {"agree": 95, "disagree": 49, "too_close_to_tell": 9}, "mean_difference": 0.606, "mean_absolute_difference_as_percent_of_the_mean_size": 146.6, "mean_absolute_difference_in_changes_between_members_as_percent_of_their_mean_size": 110.3}}}, {"quantity": "the energy for the atom to leave with its ligands, in eV", "methods_and_checks": ["A model of a step in thermal atomic layer etching. Materials and reagents are varied systematically, so this pair needn't be a known or workable etch. Each value is the energy of its equation's right side less the left, so a large positive one is a very unfavourable step. What isn't in square brackets is a gas. Each gas is the one written molecule, though some would condense or form dimers, as those of Al and Ga do strongly. Plane-wave PAW DFT, with no zero-point terms. Learned potentials proposed the structures, r²SCAN+rVV10 converged them, and any other method is a single point on those. RPBE has no dispersion term, so can put a state that dispersion binds, as it does a large adsorbed molecule, far too high. This sort missed our check against the temperatures at which chlorosilanes and TiCl₄ begin to etch fluoride powders, which tests only an order. Over 17 cases, the energy of an atom's whole removal from one flat face in r²SCAN+rVV10 put 28 of 38 like pairs (74%) in the measured order, where the mark was 75% and chance gives 50%. Those cases rest on seven slabs, and no other ligand or sort of surface was tested. With two or more ligands on the atom, one search alone can miss a far lower form. "], "members": [{"member": "Br", "note": "[Zn with 2 Br] → [vacancy] + ZnBr₂. In r²SCAN+rVV10 the vacancy can heal by 0.7 eV.", "r²SCAN+rVV10": 3.15, "HSE06-D3(BJ)": 2.75, "rev-vdW-DF2": 2.31, "RPBE": 0.43, "ωB97M-V": 2.93}, {"member": "CF₃COO", "note": "[Zn with 2 CF₃COO] → [vacancy] + Zn(CF₃COO)₂. By a learned potential, the surface with 2 CF₃COO on its Zn atom and 2 F fewer is metastable by about 0.5 eV. In r²SCAN+rVV10 the vacancy can heal by 0.7 eV.", "r²SCAN+rVV10": 4.3, "HSE06-D3(BJ)": 3.59, "rev-vdW-DF2": 3.21, "RPBE": 0.7, "ωB97M-V": 4.13}, {"member": "CH₃", "note": "[Zn with 2 CH₃] → [vacancy] + Zn(CH₃)₂. With 2 CH₃, the Zn atom has moved 2.0 Å from its site, and is already partly removed. With 2 CH₃, a ligand is mainly bonded to a neighbouring Zn atom. By a learned potential, the surface with 2 CH₃ on its Zn atom and 2 F fewer is metastable by about 1.4 eV. In r²SCAN+rVV10 the vacancy can heal by 0.7 eV.", "r²SCAN+rVV10": 1.85, "HSE06-D3(BJ)": 1.64, "rev-vdW-DF2": 1.47, "RPBE": 0.46, "ωB97M-V": 1.68}, {"member": "CH₃COO", "note": "[Zn with 2 CH₃COO] → [vacancy] + Zn(CH₃COO)₂. In r²SCAN+rVV10 the vacancy can heal by 0.7 eV.", "r²SCAN+rVV10": 4.5, "HSE06-D3(BJ)": 3.88, "rev-vdW-DF2": 3.49, "RPBE": 1.07, "ωB97M-V": 4.36}, {"member": "Cl", "note": "[Zn with 2 Cl] → [vacancy] + ZnCl₂. In r²SCAN+rVV10 the vacancy can heal by 0.7 eV.", "r²SCAN+rVV10": 3.27, "HSE06-D3(BJ)": 2.82, "rev-vdW-DF2": 2.43, "RPBE": 0.66, "ωB97M-V": 3.06}, {"member": "C₂H₅", "note": "[Zn with 2 C₂H₅] → [vacancy] + Zn(C₂H₅)₂. With 2 C₂H₅, the Zn atom has moved 2.2 Å from its site, and is already partly removed. With 2 C₂H₅, a ligand is mainly bonded to a neighbouring Zn atom. By a learned potential, the surface with 2 C₂H₅ on its Zn atom and 2 F fewer is metastable by about 1.2 eV. In r²SCAN+rVV10 the vacancy can heal by 0.7 eV.", "r²SCAN+rVV10": 2.01, "HSE06-D3(BJ)": 1.74, "rev-vdW-DF2": 1.56, "RPBE": 0.15, "ωB97M-V": 1.81}, {"member": "H", "note": "[Zn with 2 H] → [vacancy] + ZnH₂. With 2 H, 1 H lies under the surface, and no way there was calculated. So that state's energy isn't that of binding on top. By a learned potential, the surface with 2 H on its Zn atom and 2 F fewer is metastable by about 2.4 eV. In r²SCAN+rVV10 the vacancy can heal by 0.7 eV.", "r²SCAN+rVV10": 2.18, "HSE06-D3(BJ)": 1.98, "rev-vdW-DF2": 1.68, "RPBE": 0.81, "ωB97M-V": 1.97}, {"member": "HCOO", "note": "[Zn with 2 HCOO] → [vacancy] + Zn(HCOO)₂. By a learned potential, the surface with 2 HCOO on its Zn atom and 2 F fewer is metastable by about 0.2 eV. In r²SCAN+rVV10 the vacancy can heal by 0.7 eV.", "r²SCAN+rVV10": 4.29, "HSE06-D3(BJ)": 3.68, "rev-vdW-DF2": 3.28, "RPBE": 1.12, "ωB97M-V": 4.12}, {"member": "I", "note": "[Zn with 2 I] → [vacancy] + ZnI₂. By a learned potential, the surface with 2 I on its Zn atom and 2 F fewer is metastable by about 0.2 eV. In r²SCAN+rVV10 the vacancy can heal by 0.7 eV.", "r²SCAN+rVV10": 2.85, "HSE06-D3(BJ)": 2.48, "rev-vdW-DF2": 2.05, "RPBE": -0.02, "ωB97M-V": 2.66}, {"member": "Me₂amd", "note": "[Zn with 2 Me₂amd] → [vacancy] + Zn(Me₂amd)₂. By a learned potential, the surface with 2 Me₂amd on its Zn atom and 2 F fewer is metastable by about 0.8 eV. In r²SCAN+rVV10 the vacancy can heal by 0.7 eV.", "r²SCAN+rVV10": 4.08, "HSE06-D3(BJ)": 3.44, "rev-vdW-DF2": 3.23, "RPBE": -0.03, "ωB97M-V": 3.98}, {"member": "NMe₂", "note": "[Zn with 2 NMe₂] → [vacancy] + Zn(NMe₂)₂. With 2 NMe₂, the Zn atom has moved 3.0 Å from its site, and is already partly removed. By a learned potential, the surface with 2 NMe₂ on its Zn atom and 2 F fewer is metastable by about 1.8 eV. In r²SCAN+rVV10 the vacancy can heal by 0.7 eV.", "r²SCAN+rVV10": 3.28, "HSE06-D3(BJ)": 2.92, "rev-vdW-DF2": 2.69, "RPBE": 0.89, "ωB97M-V": 3.16}, {"member": "OCH₃", "note": "[Zn with 2 OCH₃] → [vacancy] + Zn(OCH₃)₂. In r²SCAN+rVV10 the vacancy can heal by 0.7 eV.", "r²SCAN+rVV10": 4.62, "HSE06-D3(BJ)": 4.14, "rev-vdW-DF2": 3.79, "RPBE": 1.89, "ωB97M-V": 4.55}, {"member": "OH", "note": "[Zn with 2 OH] → [vacancy] + Zn(OH)₂. In r²SCAN+rVV10 the vacancy can heal by 0.7 eV.", "r²SCAN+rVV10": 4.46, "HSE06-D3(BJ)": 4.07, "rev-vdW-DF2": 3.58, "RPBE": 2.13, "ωB97M-V": 4.31}, {"member": "OiPr", "note": "[Zn with 2 OiPr] → [vacancy] + Zn(OiPr)₂. By a learned potential, the surface with 2 OiPr on its Zn atom and 2 F fewer is metastable by about 0.4 eV. In r²SCAN+rVV10 the vacancy can heal by 0.7 eV.", "r²SCAN+rVV10": 4.41, "HSE06-D3(BJ)": 3.87, "rev-vdW-DF2": 3.53, "RPBE": 0.89, "ωB97M-V": 4.38}, {"member": "acac", "note": "[Zn with 2 acac] → [vacancy] + Zn(acac)₂. With 2 acac, 1 of the surface's own F has gone to a new site, and that state's energy includes this, on which the methods can differ much. In r²SCAN+rVV10 the vacancy can heal by 0.7 eV.", "r²SCAN+rVV10": 3.49, "HSE06-D3(BJ)": 2.9, "rev-vdW-DF2": 2.54, "RPBE": -0.64, "ωB97M-V": 3.37}, {"member": "acnac", "note": "No reliable value was found."}, {"member": "dmae", "note": "[Zn with 2 dmae] → [vacancy] + Zn(dmae)₂. By a learned potential, the surface with 2 dmae on its Zn atom and 2 F fewer is metastable by about 0.2 eV. In r²SCAN+rVV10 the vacancy can heal by 0.7 eV.", "r²SCAN+rVV10": 5.45, "HSE06-D3(BJ)": 4.85, "rev-vdW-DF2": 4.42, "RPBE": 1.18, "ωB97M-V": 5.39}, {"member": "hfac", "note": "[Zn with 2 hfac] → [vacancy] + Zn(hfac)₂. By a learned potential, the surface with 2 hfac on its Zn atom and 2 F fewer is metastable by about 1.2 eV. In r²SCAN+rVV10 the vacancy can heal by 0.7 eV. Its own record lists a doubt.", "r²SCAN+rVV10": 3.11, "HSE06-D3(BJ)": 2.16, "rev-vdW-DF2": 1.93, "RPBE": -1.45, "ωB97M-V": 2.92}, {"member": "tfac", "note": "[Zn with 2 tfac] → [vacancy] + Zn(tfac)₂. With 2 tfac, 1 of the surface's own F has gone to a new site, and that state's energy includes this, on which the methods can differ much. With 2 tfac, a ligand is mainly bonded to a neighbouring Zn atom. By a learned potential, the surface with 2 tfac on its Zn atom and 2 F fewer is metastable by about 0.9 eV. In r²SCAN+rVV10 the vacancy can heal by 0.7 eV.", "r²SCAN+rVV10": 3.47, "HSE06-D3(BJ)": 2.63, "rev-vdW-DF2": 2.33, "RPBE": -1.2, "ωB97M-V": 3.25}], "agreement": {"margin": 0.03, "all methods but RPBE": {"on_each_member's_sign": {"agree": 18, "disagree": 0}, "on_each_pair's_order": {"agree": 140, "disagree": 8, "too_close_to_tell": 5}}, "all methods": {"on_each_member's_sign": {"agree": 13, "disagree": 3, "too_close_to_tell": 2}, "on_each_pair's_order": {"agree": 105, "disagree": 40, "too_close_to_tell": 8}}, "HSE06-D3(BJ) against r²SCAN+rVV10": {"on_each_member's_sign": {"agree": 18, "disagree": 0}, "on_each_pair's_order": {"agree": 143, "disagree": 5, "too_close_to_tell": 5}, "mean_difference": -0.513, "mean_absolute_difference_as_percent_of_the_mean_size": 14.3, "mean_absolute_difference_in_changes_between_members_as_percent_of_their_mean_size": 20.7}, "rev-vdW-DF2 against r²SCAN+rVV10": {"on_each_member's_sign": {"agree": 18, "disagree": 0}, "on_each_pair's_order": {"agree": 142, "disagree": 6, "too_close_to_tell": 5}, "mean_difference": -0.847, "mean_absolute_difference_as_percent_of_the_mean_size": 23.5, "mean_absolute_difference_in_changes_between_members_as_percent_of_their_mean_size": 23.0}, "ωB97M-V against r²SCAN+rVV10": {"on_each_member's_sign": {"agree": 18, "disagree": 0}, "on_each_pair's_order": {"agree": 147, "disagree": 1, "too_close_to_tell": 5}, "mean_difference": -0.152, "mean_absolute_difference_as_percent_of_the_mean_size": 4.2, "mean_absolute_difference_in_changes_between_members_as_percent_of_their_mean_size": 5.8}, "RPBE against r²SCAN+rVV10": {"on_each_member's_sign": {"agree": 13, "disagree": 3, "too_close_to_tell": 2}, "on_each_pair's_order": {"agree": 109, "disagree": 38, "too_close_to_tell": 6}, "mean_difference": -3.1, "mean_absolute_difference_as_percent_of_the_mean_size": 86.0, "mean_absolute_difference_in_changes_between_members_as_percent_of_their_mean_size": 104.6}}}, {"quantity": "the energy of the whole removal from this site, in eV", "methods_and_checks": ["A model of a step in thermal atomic layer etching. Materials and reagents are varied systematically, so this pair needn't be a known or workable etch. Each value is the energy of its equation's right side less the left, so a large positive one is a very unfavourable step. What isn't in square brackets is a gas. Each gas is the one written molecule, though some would condense or form dimers, as those of Al and Ga do strongly. Plane-wave PAW DFT, with no zero-point terms. Learned potentials proposed the structures, r²SCAN+rVV10 converged them, and any other method is a single point on those. RPBE has no dispersion term, so can put a state that dispersion binds, as it does a large adsorbed molecule, far too high. This sort missed our check against the temperatures at which chlorosilanes and TiCl₄ begin to etch fluoride powders, which tests only an order. Over 17 cases, the energy of an atom's whole removal from one flat face in r²SCAN+rVV10 put 28 of 38 like pairs (74%) in the measured order, where the mark was 75% and chance gives 50%. Those cases rest on seven slabs, and no other ligand or sort of surface was tested. With two or more ligands on the atom, one search alone can miss a far lower form. "], "members": [{"member": "Br", "note": "[surface] + 2 HBr → [vacancy] + ZnBr₂ + 2 HF. In r²SCAN+rVV10 the vacancy can heal by 0.7 eV.", "r²SCAN+rVV10": 2.38, "HSE06-D3(BJ)": 1.76, "rev-vdW-DF2": 1.56, "RPBE": 0.27, "ωB97M-V": 2.15}, {"member": "CF₃COO", "note": "[surface] + 2 CF₃COOH → [vacancy] + Zn(CF₃COO)₂ + 2 HF. In r²SCAN+rVV10 the vacancy can heal by 0.7 eV.", "r²SCAN+rVV10": 3.55, "HSE06-D3(BJ)": 3.11, "rev-vdW-DF2": 2.79, "RPBE": 1.68, "ωB97M-V": 3.38}, {"member": "CH₃", "note": "[surface] + 2 CH₄ → [vacancy] + Zn(CH₃)₂ + 2 HF. In r²SCAN+rVV10 the vacancy can heal by 0.7 eV.", "r²SCAN+rVV10": 5.83, "HSE06-D3(BJ)": 5.21, "rev-vdW-DF2": 4.78, "RPBE": 3.52, "ωB97M-V": 5.55}, {"member": "CH₃COO", "note": "[surface] + 2 CH₃COOH → [vacancy] + Zn(CH₃COO)₂ + 2 HF. In r²SCAN+rVV10 the vacancy can heal by 0.7 eV.", "r²SCAN+rVV10": 3.47, "HSE06-D3(BJ)": 3.03, "rev-vdW-DF2": 2.71, "RPBE": 1.63, "ωB97M-V": 3.3}, {"member": "Cl", "note": "[surface] + 2 HCl → [vacancy] + ZnCl₂ + 2 HF. In r²SCAN+rVV10 the vacancy can heal by 0.7 eV.", "r²SCAN+rVV10": 2.72, "HSE06-D3(BJ)": 2.14, "rev-vdW-DF2": 1.88, "RPBE": 0.61, "ωB97M-V": 2.5}, {"member": "C₂H₅", "note": "[surface] + 2 C₂H₆ → [vacancy] + Zn(C₂H₅)₂ + 2 HF. In r²SCAN+rVV10 the vacancy can heal by 0.7 eV.", "r²SCAN+rVV10": 6.06, "HSE06-D3(BJ)": 5.46, "rev-vdW-DF2": 4.99, "RPBE": 3.78, "ωB97M-V": 5.82}, {"member": "H", "note": "[surface] + 2 H₂ → [vacancy] + ZnH₂ + 2 HF. In r²SCAN+rVV10 the vacancy can heal by 0.7 eV.", "r²SCAN+rVV10": 5.07, "HSE06-D3(BJ)": 4.38, "rev-vdW-DF2": 4.08, "RPBE": 2.7, "ωB97M-V": 4.71}, {"member": "HCOO", "note": "[surface] + 2 HCOOH → [vacancy] + Zn(HCOO)₂ + 2 HF. In r²SCAN+rVV10 the vacancy can heal by 0.7 eV.", "r²SCAN+rVV10": 3.51, "HSE06-D3(BJ)": 3.08, "rev-vdW-DF2": 2.75, "RPBE": 1.66, "ωB97M-V": 3.34}, {"member": "I", "note": "[surface] + 2 HI → [vacancy] + ZnI₂ + 2 HF. In r²SCAN+rVV10 the vacancy can heal by 0.7 eV.", "r²SCAN+rVV10": 2.19, "HSE06-D3(BJ)": 1.54, "rev-vdW-DF2": 1.39, "RPBE": 0.09, "ωB97M-V": 1.97}, {"member": "Me₂amd", "note": "[surface] + 2 H(Me₂amd) → [vacancy] + Zn(Me₂amd)₂ + 2 HF. In r²SCAN+rVV10 the vacancy can heal by 0.7 eV.", "r²SCAN+rVV10": 3.95, "HSE06-D3(BJ)": 3.45, "rev-vdW-DF2": 3.15, "RPBE": 2.16, "ωB97M-V": 3.82}, {"member": "NMe₂", "note": "[surface] + 2 HNMe₂ → [vacancy] + Zn(NMe₂)₂ + 2 HF. In r²SCAN+rVV10 the vacancy can heal by 0.7 eV.", "r²SCAN+rVV10": 5.27, "HSE06-D3(BJ)": 4.77, "rev-vdW-DF2": 4.24, "RPBE": 3.19, "ωB97M-V": 5.11}, {"member": "OCH₃", "note": "[surface] + 2 CH₃OH → [vacancy] + Zn(OCH₃)₂ + 2 HF. In r²SCAN+rVV10 the vacancy can heal by 0.7 eV.", "r²SCAN+rVV10": 4.8, "HSE06-D3(BJ)": 4.36, "rev-vdW-DF2": 3.81, "RPBE": 2.66, "ωB97M-V": 4.67}, {"member": "OH", "note": "[surface] + 2 H₂O → [vacancy] + Zn(OH)₂ + 2 HF. In r²SCAN+rVV10 the vacancy can heal by 0.7 eV.", "r²SCAN+rVV10": 4.65, "HSE06-D3(BJ)": 4.19, "rev-vdW-DF2": 3.66, "RPBE": 2.45, "ωB97M-V": 4.49}, {"member": "OiPr", "note": "[surface] + 2 iPrOH → [vacancy] + Zn(OiPr)₂ + 2 HF. In r²SCAN+rVV10 the vacancy can heal by 0.7 eV.", "r²SCAN+rVV10": 4.62, "HSE06-D3(BJ)": 4.21, "rev-vdW-DF2": 3.68, "RPBE": 2.66, "ωB97M-V": 4.53}, {"member": "acac", "note": "[surface] + 2 Hacac → [vacancy] + Zn(acac)₂ + 2 HF. In r²SCAN+rVV10 the vacancy can heal by 0.7 eV.", "r²SCAN+rVV10": 2.92, "HSE06-D3(BJ)": 2.49, "rev-vdW-DF2": 2.3, "RPBE": 1.3, "ωB97M-V": 2.69}, {"member": "acnac", "note": "[surface] + 2 Hacnac → [vacancy] + Zn(acnac)₂ + 2 HF. In r²SCAN+rVV10 the vacancy can heal by 0.7 eV.", "r²SCAN+rVV10": 3.06, "HSE06-D3(BJ)": 2.63, "rev-vdW-DF2": 2.4, "RPBE": 1.46, "ωB97M-V": 2.89}, {"member": "dmae", "note": "[surface] + 2 Hdmae → [vacancy] + Zn(dmae)₂ + 2 HF. In r²SCAN+rVV10 the vacancy can heal by 0.7 eV.", "r²SCAN+rVV10": 3.59, "HSE06-D3(BJ)": 3.25, "rev-vdW-DF2": 2.84, "RPBE": 2.15, "ωB97M-V": 3.5}, {"member": "hfac", "note": "[surface] + 2 Hhfac → [vacancy] + Zn(hfac)₂ + 2 HF. In r²SCAN+rVV10 the vacancy can heal by 0.7 eV. Its own record lists a doubt.", "r²SCAN+rVV10": 2.7, "HSE06-D3(BJ)": 2.28, "rev-vdW-DF2": 2.09, "RPBE": 1.11, "ωB97M-V": 2.52}, {"member": "tfac", "note": "[surface] + 2 Htfac → [vacancy] + Zn(tfac)₂ + 2 HF. In r²SCAN+rVV10 the vacancy can heal by 0.7 eV.", "r²SCAN+rVV10": 2.86, "HSE06-D3(BJ)": 2.42, "rev-vdW-DF2": 2.25, "RPBE": 1.26, "ωB97M-V": 2.62}], "agreement": {"margin": 0.03, "all methods but RPBE": {"on_each_member's_sign": {"agree": 19, "disagree": 0}, "on_each_pair's_order": {"agree": 167, "disagree": 0, "too_close_to_tell": 4}}, "all methods": {"on_each_member's_sign": {"agree": 19, "disagree": 0}, "on_each_pair's_order": {"agree": 164, "disagree": 0, "too_close_to_tell": 7}}, "HSE06-D3(BJ) against r²SCAN+rVV10": {"on_each_member's_sign": {"agree": 19, "disagree": 0}, "on_each_pair's_order": {"agree": 167, "disagree": 0, "too_close_to_tell": 4}, "mean_difference": -0.497, "mean_absolute_difference_as_percent_of_the_mean_size": 12.9, "mean_absolute_difference_in_changes_between_members_as_percent_of_their_mean_size": 8.0}, "rev-vdW-DF2 against r²SCAN+rVV10": {"on_each_member's_sign": {"agree": 19, "disagree": 0}, "on_each_pair's_order": {"agree": 169, "disagree": 0, "too_close_to_tell": 2}, "mean_difference": -0.834, "mean_absolute_difference_as_percent_of_the_mean_size": 21.7, "mean_absolute_difference_in_changes_between_members_as_percent_of_their_mean_size": 13.1}, "ωB97M-V against r²SCAN+rVV10": {"on_each_member's_sign": {"agree": 19, "disagree": 0}, "on_each_pair's_order": {"agree": 169, "disagree": 0, "too_close_to_tell": 2}, "mean_difference": -0.192, "mean_absolute_difference_as_percent_of_the_mean_size": 5.0, "mean_absolute_difference_in_changes_between_members_as_percent_of_their_mean_size": 5.4}, "RPBE against r²SCAN+rVV10": {"on_each_member's_sign": {"agree": 19, "disagree": 0}, "on_each_pair's_order": {"agree": 165, "disagree": 0, "too_close_to_tell": 6}, "mean_difference": -1.94, "mean_absolute_difference_as_percent_of_the_mean_size": 50.4, "mean_absolute_difference_in_changes_between_members_as_percent_of_their_mean_size": 23.9}}}, {"quantity": "the energy of the whole removal from the bulk crystal, in eV", "methods_and_checks": ["A model of a step in thermal atomic layer etching. Materials and reagents are varied systematically, so this pair needn't be a known or workable etch. Each value is the energy of its equation's right side less the left, so a large positive one is a very unfavourable step. What isn't in square brackets is a gas. Each gas is the one written molecule, though some would condense or form dimers, as those of Al and Ga do strongly. Plane-wave PAW DFT, with no zero-point terms. Learned potentials proposed the structures, r²SCAN+rVV10 converged them, and any other method is a single point on those. RPBE has no dispersion term, so can put a state that dispersion binds, as it does a large adsorbed molecule, far too high. This sort missed our check against the temperatures at which chlorosilanes and TiCl₄ begin to etch fluoride powders, which tests only an order. Over 17 cases, the energy of an atom's whole removal from one flat face in r²SCAN+rVV10 put 28 of 38 like pairs (74%) in the measured order, where the mark was 75% and chance gives 50%. Those cases rest on seven slabs, and no other ligand or sort of surface was tested. With two or more ligands on the atom, one search alone can miss a far lower form. "], "members": [{"member": "Br", "note": "[Zn's share of the crystal] + 2 HBr → ZnBr₂ + 2 HF.", "r²SCAN+rVV10": 1.2, "HSE06-D3(BJ)": 0.75, "rev-vdW-DF2": 0.64, "RPBE": -0.28, "ωB97M-V": 1.02}, {"member": "CF₃COO", "note": "[Zn's share of the crystal] + 2 CF₃COOH → Zn(CF₃COO)₂ + 2 HF.", "r²SCAN+rVV10": 2.37, "HSE06-D3(BJ)": 2.1, "rev-vdW-DF2": 1.86, "RPBE": 1.13, "ωB97M-V": 2.25}, {"member": "CH₃", "note": "[Zn's share of the crystal] + 2 CH₄ → Zn(CH₃)₂ + 2 HF.", "r²SCAN+rVV10": 4.65, "HSE06-D3(BJ)": 4.2, "rev-vdW-DF2": 3.85, "RPBE": 2.97, "ωB97M-V": 4.42}, {"member": "CH₃COO", "note": "[Zn's share of the crystal] + 2 CH₃COOH → Zn(CH₃COO)₂ + 2 HF.", "r²SCAN+rVV10": 2.29, "HSE06-D3(BJ)": 2.02, "rev-vdW-DF2": 1.79, "RPBE": 1.08, "ωB97M-V": 2.17}, {"member": "Cl", "note": "[Zn's share of the crystal] + 2 HCl → ZnCl₂ + 2 HF.", "r²SCAN+rVV10": 1.54, "HSE06-D3(BJ)": 1.13, "rev-vdW-DF2": 0.96, "RPBE": 0.05, "ωB97M-V": 1.37}, {"member": "C₂H₅", "note": "[Zn's share of the crystal] + 2 C₂H₆ → Zn(C₂H₅)₂ + 2 HF.", "r²SCAN+rVV10": 4.88, "HSE06-D3(BJ)": 4.45, "rev-vdW-DF2": 4.07, "RPBE": 3.23, "ωB97M-V": 4.69}, {"member": "H", "note": "[Zn's share of the crystal] + 2 H₂ → ZnH₂ + 2 HF.", "r²SCAN+rVV10": 3.9, "HSE06-D3(BJ)": 3.37, "rev-vdW-DF2": 3.16, "RPBE": 2.15, "ωB97M-V": 3.58}, {"member": "HCOO", "note": "[Zn's share of the crystal] + 2 HCOOH → Zn(HCOO)₂ + 2 HF.", "r²SCAN+rVV10": 2.33, "HSE06-D3(BJ)": 2.07, "rev-vdW-DF2": 1.83, "RPBE": 1.1, "ωB97M-V": 2.21}, {"member": "I", "note": "[Zn's share of the crystal] + 2 HI → ZnI₂ + 2 HF.", "r²SCAN+rVV10": 1.01, "HSE06-D3(BJ)": 0.53, "rev-vdW-DF2": 0.46, "RPBE": -0.47, "ωB97M-V": 0.85}, {"member": "Me₂amd", "note": "[Zn's share of the crystal] + 2 H(Me₂amd) → Zn(Me₂amd)₂ + 2 HF.", "r²SCAN+rVV10": 2.78, "HSE06-D3(BJ)": 2.44, "rev-vdW-DF2": 2.22, "RPBE": 1.6, "ωB97M-V": 2.7}, {"member": "NMe₂", "note": "[Zn's share of the crystal] + 2 HNMe₂ → Zn(NMe₂)₂ + 2 HF.", "r²SCAN+rVV10": 4.09, "HSE06-D3(BJ)": 3.76, "rev-vdW-DF2": 3.31, "RPBE": 2.63, "ωB97M-V": 3.99}, {"member": "OCH₃", "note": "[Zn's share of the crystal] + 2 CH₃OH → Zn(OCH₃)₂ + 2 HF.", "r²SCAN+rVV10": 3.63, "HSE06-D3(BJ)": 3.35, "rev-vdW-DF2": 2.88, "RPBE": 2.1, "ωB97M-V": 3.55}, {"member": "OH", "note": "[Zn's share of the crystal] + 2 H₂O → Zn(OH)₂ + 2 HF.", "r²SCAN+rVV10": 3.47, "HSE06-D3(BJ)": 3.18, "rev-vdW-DF2": 2.73, "RPBE": 1.9, "ωB97M-V": 3.36}, {"member": "OiPr", "note": "[Zn's share of the crystal] + 2 iPrOH → Zn(OiPr)₂ + 2 HF.", "r²SCAN+rVV10": 3.45, "HSE06-D3(BJ)": 3.2, "rev-vdW-DF2": 2.75, "RPBE": 2.11, "ωB97M-V": 3.4}, {"member": "acac", "note": "[Zn's share of the crystal] + 2 Hacac → Zn(acac)₂ + 2 HF.", "r²SCAN+rVV10": 1.75, "HSE06-D3(BJ)": 1.48, "rev-vdW-DF2": 1.38, "RPBE": 0.75, "ωB97M-V": 1.56}, {"member": "acnac", "note": "[Zn's share of the crystal] + 2 Hacnac → Zn(acnac)₂ + 2 HF.", "r²SCAN+rVV10": 1.88, "HSE06-D3(BJ)": 1.62, "rev-vdW-DF2": 1.48, "RPBE": 0.91, "ωB97M-V": 1.76}, {"member": "dmae", "note": "[Zn's share of the crystal] + 2 Hdmae → Zn(dmae)₂ + 2 HF.", "r²SCAN+rVV10": 2.41, "HSE06-D3(BJ)": 2.24, "rev-vdW-DF2": 1.91, "RPBE": 1.6, "ωB97M-V": 2.37}, {"member": "hfac", "note": "[Zn's share of the crystal] + 2 Hhfac → Zn(hfac)₂ + 2 HF. Its own record lists a doubt.", "r²SCAN+rVV10": 1.52, "HSE06-D3(BJ)": 1.27, "rev-vdW-DF2": 1.16, "RPBE": 0.55, "ωB97M-V": 1.4}, {"member": "tfac", "note": "[Zn's share of the crystal] + 2 Htfac → Zn(tfac)₂ + 2 HF.", "r²SCAN+rVV10": 1.68, "HSE06-D3(BJ)": 1.41, "rev-vdW-DF2": 1.32, "RPBE": 0.71, "ωB97M-V": 1.49}], "agreement": {"margin": 0.03, "all methods but RPBE": {"on_each_member's_sign": {"agree": 19, "disagree": 0}, "on_each_pair's_order": {"agree": 167, "disagree": 0, "too_close_to_tell": 4}}, "all methods": {"on_each_member's_sign": {"agree": 17, "disagree": 2}, "on_each_pair's_order": {"agree": 164, "disagree": 0, "too_close_to_tell": 7}}, "HSE06-D3(BJ) against r²SCAN+rVV10": {"on_each_member's_sign": {"agree": 19, "disagree": 0}, "on_each_pair's_order": {"agree": 167, "disagree": 0, "too_close_to_tell": 4}, "mean_difference": -0.329, "mean_absolute_difference_as_percent_of_the_mean_size": 12.3, "mean_absolute_difference_in_changes_between_members_as_percent_of_their_mean_size": 8.0}, "rev-vdW-DF2 against r²SCAN+rVV10": {"on_each_member's_sign": {"agree": 19, "disagree": 0}, "on_each_pair's_order": {"agree": 168, "disagree": 0, "too_close_to_tell": 3}, "mean_difference": -0.583, "mean_absolute_difference_as_percent_of_the_mean_size": 21.8, "mean_absolute_difference_in_changes_between_members_as_percent_of_their_mean_size": 13.2}, "ωB97M-V against r²SCAN+rVV10": {"on_each_member's_sign": {"agree": 19, "disagree": 0}, "on_each_pair's_order": {"agree": 168, "disagree": 0, "too_close_to_tell": 3}, "mean_difference": -0.142, "mean_absolute_difference_as_percent_of_the_mean_size": 5.3, "mean_absolute_difference_in_changes_between_members_as_percent_of_their_mean_size": 5.4}, "RPBE against r²SCAN+rVV10": {"on_each_member's_sign": {"agree": 17, "disagree": 2}, "on_each_pair's_order": {"agree": 165, "disagree": 0, "too_close_to_tell": 6}, "mean_difference": -1.32, "mean_absolute_difference_as_percent_of_the_mean_size": 49.2, "mean_absolute_difference_in_changes_between_members_as_percent_of_their_mean_size": 23.9}}}]}